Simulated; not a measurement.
{"formula": "Fe2InO4", "space_group": "C2/m", "property": "effective masses", "method": {"name": "HSE06 without spin–orbit coupling or phonons, as the bare bands' conductivity masses, averaged over each edge's carriers at 300 K", "program": "dft", "known_error": "We have no test on magnets or on bands so narrow or on so narrow a gap, and in our tests on 15 crystals without moments and with gaps over 1 eV, HSE06's electron masses were typically 10% from the measured ones, while holes' are less sure."}, "notes": ["Those differ slightly, which adds to the error of any difference between the runs, and can by itself fail a check.", "Holes at 300 K, from the DFT code's levels in HSE06, without spin–orbit coupling, which isn't set up here for magnets. The sums are on a k-mesh of 576 points, which is filled where there are carriers. HSE06's levels were found at 240 distinct points, and give a gap of 0.77 eV.", "The masses are averaged over any magnetic domains, with the moments held in their order, which a real crystal may have lost at 300 K.", "Spin–orbit coupling on its heavy atoms can change the masses markedly.", "HSE06 can hold up moments and open a false gap in a compound that is really a metal, as many with one d electron or a mixed valence are.", "The remaining notes are on the crystal's structure and ground state.", "r²SCAN+U can choose the wrong magnetic order, or give one to a crystal that really has none.", "With a U, an order of the d orbitals can distort a crystal far more than it really does."], "caution": "Some of these results are doubtful; see the notes after them.", "structure": {"cell": {"a": 5.824, "b": 3.383, "c": 8.745, "beta": 101.99}, "sites": [["Fe", "4i", 0.2153, 0, 0.6455], ["In", "2a", 0, 0, 0], ["O", "4i", 0.1306, 0, 0.3872], ["O", "4i", 0.2961, 0, 0.8783]], "relaxed_in": "r²SCAN+U (U = 2.5 eV on Fe)", "starting_structure": "a calculated one from the Materials Project"}, "values": {"electron_mass_mₑ": null, "hole_mass_mₑ": 8.5, "hole_mass_in_the_lightest_direction_mₑ": 3.8, "hole_mass_in_the_heaviest_direction_mₑ": "over 50", "hole_density_of_states_mass_mₑ": 8.9, "effective_density_of_valence_states_at_300_K_per_cm3": 6.7e+20}, "ground_state": {"method": "r²SCAN+U", "program": "dft", "energy_above_hull_meV_per_atom": 49, "magnetic_order": "antiferromagnetic"}, "notes_on_the_results": {"notes": ["The electrons' masses in HSE06 aren't settled, since a k-mesh that is fine enough for these valleys would pass the 2,500 k-points at which we stop.", "Over all their valleys, the conductivity mass is 3.85 mₑ along b, 10.9 along a and 330 normal to the ab plane, with a harmonic mean of 8.46. The density-of-states mass is 8.93 mₑ, and so the complexity factor is 1.1, which is that mass over the conductivity mass's harmonic mean in all three directions, both unrounded, to the power 3/2. Among the calculated states within 0.1 eV of the edge, the next band of its spin lies at least 1.38 eV lower at the same wavevector.", "A mass over 50 mₑ is only rough.", "The magnetic cell is twice as large as the crystal's primitive cell. That folds the bands, so the next band can be the same one, brought from another wavevector.", "Real carriers in bands so narrow often hop as small polarons, which are left out.", "The remaining notes are on the crystal's structure and ground state.", "The crystal's relaxation began in space group R-3m with 7 atoms in the primitive cell, and didn't keep that symmetry.", "The lowest calculated mixture of competing phases rests on the fitted energy of Fe, with which that metal's compounds are usually off by 0.1 eV for each of its atoms, and seldom by over 0.3. Alloys and other metal-rich compounds of Fe are left out in r²SCAN+U, and one of them might lower the mixture.", "The crystal comes out as a metal with its U, which suits insulators: a U favours moments, and an order of charges or orbitals that would open a gap can be missed."]}, "run_times": {"this_property": ["HSE06 single point with band energies (14 atoms, 135 k-points, bands at 6 k-points, spin-polarised): 64 s on 16 vCPUs (AMD EPYC).", "PBEsol+U single point (14 atoms, 25 k-points, spin-polarised): 11 s on 4 vCPUs (AMD EPYC).", "PBEsol+U search for the lowest filling of the orbitals (14 atoms, 25 k-points, spin-polarised, light settings): 69 s on 4 vCPUs (AMD EPYC).", "PBEsol+U single point (14 atoms, 25 k-points, spin-polarised): 12 s on 4 vCPUs (AMD EPYC).", "HSE06 single point with band energies, 172 runs (14 atoms, 135 k-points, spin-polarised): from 7.6 min (bands at 8 k-points) to 21 min (bands at 7 k-points) on 16 vCPUs, summing to 36 h.", "Together these used 569 vCPU-hours."]}}